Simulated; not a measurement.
{"material": "amorphous SiO₂/largely crystalline HfO₂ with an oxide layer of 50% Lu and 50% Sc", "family": "dipole layers between amorphous silica and largely crystalline hafnia", "design": {"dopant": "Sc", "codopant": "Lu", "share": 50}, "added_cations_1e14_per_cm2": {"Lu": 3.63, "Sc": 3.63}, "method": "Learned potentials made this structure. NEP89 quenched the two films, and PET-MAD relaxed them, and then, with every mass set to 25 u, melted the middle of the stack at 5000 K, held it at 3200 K for 4.5 ps, cooled it to 1400 K in 9 ps and then to 100 K, and relaxed it. r²SCAN at 500 eV (PAW, Γ point, dipole correction) then relaxed it for up to 12 steps, towards 0.12 eV/Å. Atoms tagged 0 stayed where the potentials put them, and those tagged 2 moved as one body. The undoped stacks' and crystalline oxides' values were calculated beforehand in the DFT code, with the same PAW files. A threshold shift is the vacuum step of a blank, which is the same stack with a layer of HfO₂, less this stack's.", "check_against_measurements": "This method missed its check: for six elements, differences between mean shifts were 0.32 V off, where 0.25 was allowed and predicting no change gives 0.44. That supports a large change's direction, and not its size. The other quantities are unchecked. No measured shift was compared for Lu. Measured with Sc alone, in other stacks: −0.05 V for a whole film of its oxide, with fixed charge taken out (Adachi et al., ECS Transactions 11(4), 157, 2007).", "limits": "There is no silicon channel, gate metal or fixed charge, and the layer was put at the interface by hand. The potentials have no explicit long-range electrostatics. PET-MAD's energies favour large dipoles more than r²SCAN's do, so it probably exaggerates differences between layers. The slab's free faces can set its gap. The melt's height is fixed by an assumed volume for each oxide, which the added thickness mostly repeats.", "note": "This is one small glass. Its step scatters from glass to glass by 0.6 to 1.2 V, depending on the layer, so only the mean of many is a prediction. A state's shares are as the DFT code divides it among the atoms, and another division would give other shares.", "zero_of_the_shifts": "The blank only adds HfO₂ to HfO₂, which should shift nothing, yet its vacuum step lies 0.26 ± 0.05 V from that of the stack with no layer, for an unknown cause. So the zero of these shifts is unsure by about that much, and those from the blank were mostly more negative than the measured ones. This layer's mean shift is negative from the blank and positive from the stack with no layer, so the calculation doesn't show which way it moves a threshold.", "threshold_shift_of_all_cells_V": {"mean": -0.151, "standard_error": 0.079, "cells": 128, "mean_from_the_stack_with_no_layer": 0.113}, "r2SCAN": {"vacuum_step_hafnia_less_silica_eV": -2.021, "slab_gap_eV": 3.75, "highest_filled_state_shares": {"O": 0.95, "Si": 0.03, "Hf": 0.0, "Lu": 0.02, "Sc": 0.0}, "lowest_empty_state_shares": {"O": 0.36, "Si": 0.0, "Hf": 0.23, "Lu": 0.01, "Sc": 0.39}, "threshold_shift_V": 0.451, "largest_force_left_eV_per_angstrom": 0.077, "dopants": {"Lu": {"effective_coordination_number": 5.17, "oxygen_bond_angstrom": 2.201, "share_of_its_oxygens_on_Si": 0.68, "share_of_its_oxygens_on_Hf": 0.47}, "Sc": {"effective_coordination_number": 4.74, "oxygen_bond_angstrom": 2.072, "share_of_its_oxygens_on_Si": 0.12, "share_of_its_oxygens_on_Hf": 0.88}}, "Si_O_Si_bridges": 43, "oxygens_on_one_Si": 11, "O_O_bonds": 0}, "structure_from_the_learned_potentials": {"cell_angstrom": [10.5, 10.5, 29.0], "elements": "O Si Si O O Si Si O O Si O O O O O O Si Si O O O O O Si O O O O O Si O O Si Si Si O O O O O Si O Si O O Si O Si O O O O O O Si Si Si O Si O Si O O O O O Si Si Si O O O O O O O Hf O O Hf Hf O Hf O Hf O O Hf O O O Hf O O Hf O Hf O O Hf O O O O Hf O O O Hf Hf O O O Hf O Hf O Hf O O O Hf O Hf O Hf O O O Hf O O Hf O O Hf O Hf O O O Hf O O Lu Lu O Lu O O Sc Sc O Sc O O O O Sc O O O O Lu", "tags": "01110110100100100000110011110000010110001101001101000110001101001101100012212112121121211212222111121122221221122221211121122112121112212211212211111111111111111111", "positions_angstrom": [[3.617, 1.126, 7.488], [9.014, 8.924, 14.602], [6.819, 1.563, 11.129], [8.125, 0.968, 10.408], [2.63, 7.328, 5.661], [6.797, 6.384, 11.874], [3.08, 2.749, 11.396], [6.095, 4.151, 5.898], [6.637, 7.779, 12.595], [1.507, 3.139, 6.284], [9.418, 0.23, 6.115], [2.003, 8.261, 10.133], [2.141, 4.634, 6.045], [0.182, 6.115, 6.107], [6.065, 2.55, 10.121], [10.441, 2.784, 5.951], [6.279, 2.517, 6.088], [1.749, 6.162, 6.437], [7.219, 9.412, 6.966], [8.988, 1.961, 8.038], [4.416, 3.652, 11.768], [7.819, 9.93, 14.242], [2.459, 2.173, 5.387], [8.832, 9.543, 7.067], [1.723, 3.57, 11.053], [4.387, 8.66, 10.931], [0.046, 6.429, 11.388], [0.002, 2.071, 12.392], [9.32, 8.074, 6.671], [2.61, 7.685, 8.756], [4.846, 8.746, 6.428], [6.202, 2.205, 7.687], [6.778, 5.261, 6.888], [0.209, 7.186, 12.842], [9.443, 6.507, 7.043], [0.116, 1.562, 9.941], [6.074, 0.48, 12.067], [1.699, 2.822, 7.879], [9.465, 6.393, 8.674], [7.808, 2.2, 5.636], [0.226, 2.863, 11.001], [5.68, 6.261, 10.713], [3.26, 8.761, 6.204], [9.814, 4.112, 10.378], [5.09, 1.649, 5.372], [9.194, 1.832, 6.413], [3.142, 1.75, 10.08], [2.631, 8.488, 11.646], [9.324, 9.931, 8.566], [8.127, 6.009, 11.036], [3.969, 6.852, 9.07], [2.619, 8.9, 7.682], [6.53, 4.688, 8.388], [0.943, 6.31, 14.049], [5.74, 3.733, 12.729], [3.077, 2.262, 8.515], [6.088, 8.315, 7.334], [6.265, 6.781, 6.844], [9.529, 5.742, 10.285], [7.039, 2.73, 12.339], [3.602, 1.123, 5.857], [2.843, 1.952, 12.796], [8.343, 5.433, 6.544], [1.749, 6.509, 8.044], [8.69, 8.344, 16.102], [3.229, 7.236, 12.521], [5.746, 3.326, 8.765], [9.287, 0.939, 9.253], [5.061, 7.538, 10.001], [5.972, 8.356, 8.967], [3.092, 10.142, 5.354], [4.138, 3.494, 8.615], [9.662, 4.921, 16.631], [0.26, 7.981, 21.622], [0.309, 9.732, 23.577], [6.577, 6.185, 19.983], [1.674, 9.73, 22.102], [9.318, 7.736, 13.524], [4.312, 8.38, 14.894], [6.923, 2.724, 22.121], [9.912, 8.257, 19.734], [5.512, 0.979, 21.632], [9.295, 2.682, 16.792], [6.926, 2.71, 20.053], [9.515, 4.475, 23.213], [9.532, 6.036, 19.269], [8.367, 9.728, 23.642], [5.98, 4.324, 19.475], [1.583, 6.247, 19.836], [8.035, 4.474, 21.834], [6.813, 1.204, 17.816], [6.923, 6.225, 22.12], [3.11, 9.729, 23.637], [8.369, 6.228, 23.642], [1.674, 2.73, 22.1], [9.092, 10.097, 19.467], [5.949, 7.992, 19.28], [5.09, 0.804, 15.216], [4.129, 7.437, 18.761], [6.926, 9.726, 22.116], [9.674, 2.848, 18.828], [1.078, 9.642, 19.965], [5.553, 2.724, 23.593], [5.508, 4.473, 21.634], [1.673, 6.231, 22.102], [2.789, 7.981, 21.818], [1.6, 4.132, 17.836], [8.038, 7.976, 21.829], [9.513, 7.977, 23.212], [1.094, 4.698, 15.88], [5.98, 9.026, 17.467], [5.509, 7.97, 21.634], [8.368, 2.724, 23.646], [9.515, 0.977, 23.211], [5.554, 6.222, 23.593], [0.981, 10.353, 16.407], [0.258, 4.479, 21.621], [2.257, 7.404, 18.177], [4.425, 3.049, 19.466], [0.412, 2.795, 15.717], [0.31, 2.73, 23.578], [0.345, 4.54, 19.441], [2.452, 9.128, 17.012], [4.256, 4.478, 23.215], [5.553, 9.726, 23.584], [2.873, 2.446, 18.355], [7.739, 2.481, 15.568], [2.792, 0.978, 21.816], [1.411, 1.082, 17.969], [4.257, 7.977, 23.215], [2.707, 4.287, 14.679], [6.449, 9.807, 20.013], [0.079, 0.974, 19.49], [2.788, 4.482, 21.818], [0.309, 6.228, 23.579], [5.649, 1.098, 19.467], [0.263, 0.984, 21.62], [4.258, 0.977, 23.213], [6.461, 4.224, 17.589], [1.504, 2.682, 20.018], [8.04, 0.976, 21.826], [3.434, 2.378, 14.72], [3.111, 2.729, 23.629], [3.111, 6.231, 23.634], [6.89, 1.232, 14.053], [1.196, 0.366, 13.084], [8.022, 7.985, 18.647], [5.09, 9.134, 12.933], [4.065, 0.703, 18.381], [2.99, 9.917, 12.383], [9.066, 6.738, 17.358], [4.425, 9.672, 16.395], [10.438, 9.814, 14.702], [5.975, 2.627, 16.578], [6.362, 5.187, 12.923], [2.211, 6.354, 16.518], [5.322, 3.114, 14.186], [9.583, 0.615, 17.085], [7.91, 9.841, 17.653], [3.875, 2.834, 16.651], [2.18, 0.746, 15.092], [0.192, 7.996, 17.91], [1.027, 8.558, 12.438], [3.116, 6.598, 14.442]]}, "structure_after_r2SCAN": {"cell_angstrom": [10.5, 10.5, 29.0], "elements": "O Si Si O O Si Si O O Si O O O O O O Si Si O O O O O Si O O O O O Si O O Si Si Si O O O O O Si O Si O O Si O Si O O O O O O Si Si Si O Si O Si O O O O O Si Si Si O O O O O O O Hf O O Hf Hf O Hf O Hf O O Hf O O O Hf O O Hf O Hf O O Hf O O O O Hf O O O Hf Hf O O O Hf O Hf O Hf O O O Hf O Hf O Hf O O O Hf O O Hf O O Hf O Hf O O O Hf O O Lu Lu O Lu O O Sc Sc O Sc O O O O Sc O O O O Lu", "tags": "01110110100100100000110011110000010110001101001101000110001101001101100012212112121121211212222111121122221221122221211121122112121112212211212211111111111111111111", "positions_angstrom": [[3.617, 1.126, 7.488], [9.055, 8.951, 14.478], [6.915, 1.666, 11.099], [8.211, 1.046, 10.41], [2.63, 7.328, 5.661], [6.826, 6.4, 11.842], [3.093, 2.734, 11.371], [6.095, 4.151, 5.898], [6.699, 7.828, 12.501], [1.507, 3.139, 6.284], [9.418, 0.23, 6.115], [2.028, 8.313, 10.116], [2.141, 4.634, 6.045], [0.182, 6.115, 6.107], [6.092, 2.604, 10.127], [10.441, 2.784, 5.951], [6.279, 2.517, 6.088], [1.749, 6.162, 6.437], [7.219, 9.412, 6.966], [8.988, 1.961, 8.038], [4.42, 3.639, 11.791], [7.951, 10.016, 14.016], [2.459, 2.173, 5.387], [8.832, 9.543, 7.067], [1.744, 3.565, 11.044], [4.415, 8.586, 10.98], [0.072, 6.413, 11.319], [0.02, 2.023, 12.341], [9.32, 8.074, 6.671], [2.61, 7.685, 8.756], [4.846, 8.746, 6.428], [6.202, 2.205, 7.687], [6.778, 5.261, 6.888], [0.245, 7.156, 12.765], [9.443, 6.507, 7.043], [0.194, 1.542, 9.89], [6.164, 0.584, 12.011], [1.699, 2.822, 7.879], [9.465, 6.393, 8.674], [7.808, 2.2, 5.636], [0.258, 2.834, 10.964], [5.737, 6.233, 10.664], [3.26, 8.761, 6.204], [9.841, 4.075, 10.338], [5.09, 1.649, 5.372], [9.194, 1.832, 6.413], [3.167, 1.733, 10.07], [2.664, 8.425, 11.632], [9.324, 9.931, 8.566], [8.159, 5.916, 11.078], [3.969, 6.852, 9.07], [2.619, 8.9, 7.682], [6.53, 4.688, 8.388], [0.946, 6.22, 13.946], [5.755, 3.772, 12.725], [3.077, 2.262, 8.515], [6.088, 8.315, 7.334], [6.265, 6.781, 6.844], [9.541, 5.703, 10.255], [7.097, 2.844, 12.315], [3.602, 1.123, 5.857], [2.854, 1.876, 12.726], [8.343, 5.433, 6.544], [1.749, 6.509, 8.044], [8.6, 8.453, 15.957], [3.08, 7.023, 12.347], [5.746, 3.326, 8.765], [9.34, 0.942, 9.232], [5.079, 7.51, 9.989], [5.972, 8.356, 8.967], [3.092, 10.142, 5.354], [4.138, 3.494, 8.615], [9.772, 5.1, 16.562], [0.289, 8.3, 21.407], [0.337, 10.052, 23.362], [6.691, 6.481, 19.811], [1.703, 10.05, 21.887], [9.361, 7.701, 13.474], [4.482, 8.246, 14.702], [6.952, 3.043, 21.905], [10.016, 8.526, 19.48], [5.541, 1.298, 21.417], [9.424, 2.828, 16.553], [6.906, 3.076, 19.822], [9.544, 4.794, 22.997], [9.644, 6.371, 19.063], [8.396, 10.048, 23.427], [5.928, 4.689, 19.271], [1.641, 6.511, 19.605], [8.063, 4.793, 21.619], [6.688, 1.468, 17.55], [6.952, 6.544, 21.905], [3.139, 10.048, 23.421], [8.398, 6.547, 23.427], [1.703, 3.049, 21.884], [9.132, 10.359, 19.265], [6.011, 8.251, 19.094], [5.053, 0.613, 14.741], [4.304, 7.356, 18.536], [6.955, 10.045, 21.901], [9.709, 3.08, 18.604], [1.111, 9.956, 19.769], [5.582, 3.043, 23.378], [5.536, 4.793, 21.419], [1.702, 6.55, 21.887], [2.818, 8.3, 21.603], [1.684, 4.345, 17.619], [8.067, 8.295, 21.614], [9.542, 8.296, 22.997], [1.137, 4.876, 15.577], [5.986, 9.241, 17.286], [5.538, 8.289, 21.418], [8.397, 3.043, 23.43], [9.544, 1.297, 22.996], [5.583, 6.542, 23.378], [0.974, 10.271, 16.428], [0.287, 4.799, 21.406], [2.437, 7.459, 17.929], [4.407, 3.413, 19.211], [0.458, 2.995, 15.406], [0.339, 3.049, 23.363], [0.392, 4.772, 19.148], [2.66, 9.243, 16.966], [4.285, 4.797, 22.999], [5.582, 10.046, 23.368], [2.885, 2.603, 18.199], [7.816, 2.723, 15.408], [2.82, 1.298, 21.601], [1.346, 1.293, 17.735], [4.285, 8.296, 22.999], [2.847, 4.242, 14.602], [6.508, 10.117, 19.768], [0.082, 1.248, 19.323], [2.816, 4.802, 21.603], [0.338, 6.547, 23.364], [5.646, 1.412, 19.289], [0.291, 1.303, 21.405], [4.287, 1.296, 22.998], [6.454, 4.671, 17.378], [1.512, 2.968, 19.812], [8.069, 1.296, 21.61], [3.456, 2.273, 14.629], [3.14, 3.049, 23.414], [3.14, 6.55, 23.418], [6.977, 1.304, 14.001], [1.221, 0.3, 13.056], [8.071, 8.253, 18.479], [5.219, 9.297, 12.864], [3.916, 0.903, 18.613], [3.05, 9.806, 12.456], [9.051, 6.904, 17.185], [4.47, 9.641, 16.061], [10.51, 9.75, 14.674], [6.063, 3.076, 16.38], [6.273, 5.271, 12.944], [2.362, 6.487, 16.238], [5.387, 3.141, 14.194], [9.548, 0.766, 16.832], [7.882, 10.112, 17.513], [4.019, 2.705, 16.522], [2.174, 0.713, 15.073], [0.305, 8.342, 17.61], [1.041, 8.543, 12.404], [3.394, 6.449, 14.237]]}, "run_times": ["melt and quench of 2 cells with the learned potential PET-MAD, 64 runs (164 atoms): 2,068 to 5,318 s each on 4 vCPUs (AMD EPYC, Intel Xeon).", "r²SCAN relaxation, 128 runs (164 atoms): 130 to 958 s each on 16 vCPUs (AMD EPYC, Intel Xeon).", "HSE06 single point, 4 runs (164 atoms): 495 to 709 s each on 16 vCPUs (AMD EPYC)."]}